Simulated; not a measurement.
{"property": "capture of carriers at a defect's level", "host": "β-Ga₂O₃", "formula": "Ga2O3", "space_group": "C2/m", "defect": "Ca on a site of Ga next to a vacancy of O", "symbol": "Ca_Ga–v_O", "level": "(+2/+1)", "lies_on": "site 1 of Ga's 2 kinds (4 O at a mean 1.84 Å in the crystal) and site 1 of O's 3 kinds (3 Ga at a mean 1.91 Å in the crystal)", "method": "Every value is calculated by DFT, and not measured, in our plane-wave PAW DFT code. Each is under its method's name: the screened hybrid HSE06; DD-r²SCAN, which is r²SCAN with a share of 1/ε∞ = 0.265 of unscreened exact exchange; the middle-range hybrid HISS; or plain r²SCAN, whose gap is too narrow. The cell has 170 sites, on r²SCAN's lattice, with one mean-value k-point and smooth cutoffs centred on 510 eV (HSE06 and HISS) and 540 eV (DD-r²SCAN and r²SCAN). Each charge's start came from a search of many sites, shapes and spins in r²SCAN and HSE06, on an earlier build. HSE06 relaxed those starts. To find two states that a downhill path joins, one charge's structure is then given the other charge and relaxed. Each method relaxed both states at those spins, and followed each along the line through the minima, with closed shells kept unpolarised. Lower electronic states were searched for at both minima's structures, and not at the other points. The points take a looser SCF tolerance than the default, which moved a test's energy by under 0.2 meV. Where the carrier leaves its orbital on the defect, the difference of the two curves is extended as a straight line. Levels have Kumagai and Oba's correction (Phys. Rev. B 89, 195205), and count from that method's own band edges. The ions beyond the cell are added, as a second vibration that a point charge displaces, to the relaxation energies, Huang–Rhys factors, light, barriers and cross-sections. Cross-sections follow Alkauskas, Yan and Van de Walle (Phys. Rev. B 90, 075202), on each method's anharmonic curves. All take HSE06's electron–phonon coupling with the bands within 26 meV of the edge, uncorrected for the cell's charge, and a point charge's Sommerfeld factor at HSE06's harmonic mean mass. That analysis is by our own code. There is no spin–orbit coupling, dispersion term, vibrational entropy or narrowing of the gap by vibrations.", "lab_check": {"result": "This kind missed most of the marks that were set before it was compared with measurements. Only its levels passed. The figures are HSE06's, mostly for Si, Ge and GaN, and no gate oxide or silicon nitride was checked.", "levels": "Passed in HSE06 and DD-r²SCAN, and missed in the other two. 55 of 57 were found, and missed by 0.13 eV on average (10% of the gap), and by up to 0.67. DD-r²SCAN's missed by 0.13, HISS's by 0.18 and r²SCAN's by 0.28. Differences within a host missed by 0.14 eV, which is 90% of their mean size, though those over 0.2 eV had the right sign in 93% of pairs. The only three in oxides (Ga₂O₃ and ZnO) were all about 0.4 eV too shallow (34 to 71% of their depth). HSE06's gaps of GaN and AlN are 8% too narrow, and the other hybrids' 5 to 16% too wide. Oxides' gaps may be further off.", "relaxation_energies": "Missed. 20 were too large by 0.17 eV on average (53% of the measured mean), as an offset and not a factor, and the other hybrids' were larger still. In GaN about 0.07 eV of that comes from how the measured ones are defined. Changes within a host were good to 28%, and those over 0.1 eV had the right sign in 96% of pairs. Ten phonon energies were 37% too low, largely as they leave out the ions beyond the cell.", "light": "Missed. All 16 energies were too low, by 0.45 eV on average (17%; DD-r²SCAN's missed by 12% and HISS's by 11%) and by up to 1.3 in ZnO, though changes over 0.2 eV within a host all had the right sign. Ten widths in GaN were within 11% on average, but their order was unreliable.", "cross_sections": "Missed badly. 30 of 44 got a value. The 16 that release under three times their relaxation energy were off by a median factor of 10, and by up to 10⁵. The other 14 were off by a median factor of about 6,000, and by up to 10¹⁰ or more, nearly all too low, as were all 7 at attractive centres.", "barriers": "Missed. The cross-sections' own had a value for only 11, which missed by 0.02 eV on average, or as much as their size. Of the 16 classical barriers on the curves, 8 were under 0.1 eV, and the rest were 0.12 to 2.3 eV. So a high barrier or a small cross-section here doesn't show that the real capture is slow."}, "known_error": "A random sample, of 69 levels of 25 defects, was repeated in HSE06 in a cell about twice as large, at one k-point. In gaps over 2 eV the levels moved by 0.3% of the gap on average, the relaxation energies by 1.5% of their mean and the barriers by 5% of theirs. In narrower gaps those were 1.3%, 7% and 27%, the last mostly in a few cases. Cross-sections typically moved under twofold, but at worst by over 10⁵ (in Ge). By the later, fuller set of those repeats, about one in nine distances between the minima, and one in seven Huang–Rhys factors, moved by 10% or more. Searching 26 crossings in all coordinates changed their barriers by about 20% of their mean, and lowered 5 by over 0.1 eV. In a small cell, VASP's HSE06 repeated 172 sums of the two relaxation energies to 0.3% of their mean in the wider gaps, and to 0.5% in the narrower. In one more it ended in another electronic state, and was 55% higher. A barrier that rests on an extended curve is rough. Searching 61 defects again, with three times the random moves, found a lower state at 7 of their 183 stable charges (4%).", "definitions": "Q is the mass-weighted distance along the straight line from the higher charge's minimum (x = 0) to the lower's (x = 1). A charge's relaxation energy is its energy at the other's structure above its own minimum. Its phonon energy is from the cell's curvature along Q about that minimum, and its Huang–Rhys factor counts the phonons in its relaxation. A barrier on the curves is the least classical energy at which the two states meet, with the carrier at its band's edge. Tunnelling or a crossing off the line can make a real activation energy far lower, and a repulsive centre's field adds to it. Marcus's is (released − λ)²/4λ, for the mean relaxation energy λ, where the two are within twofold. A capture is inverted if it releases more than the final charge's relaxation energy. Light's energies are vertical ones, between the level and that band's edge. They're given where they lie in the gap and both charges keep the carrier on the defect, and don't show that it glows. A width is at half height, for a Gaussian. It takes one vibration along the line for all those in the cell, and so is narrower than they would give wherever soft and stiff ones both take part. A cross-section is for direct capture by many phonons alone, into one final structure, and is the coefficient over √(3kT/m), with the density-of-states mass. It leaves out capture through excited or hydrogen-like states, other vibrations, Auger capture and light, so a real one can be far larger. The carrier is taken to be in its band, though many oxides trap holes by themselves. A host's atom between the sites, with an empty site beside it, has sometimes just swung aside by about 1 Å, with its bonds whole. A small v is a vacancy.", "notes_with_values_in_HSE06_unless_they_name_another_method": ["In this host HSE06 traps a hole with no defect, about 0.24 eV from its band's edge. So a defect binds one only by as much as its level is deeper than that.", "Some of these results are doubtful; see the notes after them."], "band_gap_eV": {"HSE06": 4.21, "DD-r²SCAN": 5.54, "HISS": 5.39, "r²SCAN": 3.02}, "level_above_valence_band_eV": {"HSE06": 0.52, "DD-r²SCAN": 1.3, "HISS": 1.12, "r²SCAN": -0.19}, "distance_between_the_minima_u½Å": {"HSE06": 2.74, "DD-r²SCAN": 2.91, "HISS": 3.01, "r²SCAN": 2.28}, "longest_move_of_an_atom_Å": {"HSE06": 0.2, "DD-r²SCAN": 0.23, "HISS": 0.24, "r²SCAN": 0.21}, "part_of_each_relaxation_energy_from_ions_beyond_the_cell_eV": 0.3, "states": [{"charge": 2, "net_spin_μB": 1, "structure_in_HSE06": "One Ca lies 0.66 Å from a 4-fold site of Ga, with 5 O at 2.10 to 2.71 Å. A 3-fold site of O is empty, 1.38 Å from the Ca.", "relaxation_is_a_rough_one_from_an_extended_curve_in": "HSE06 and r²SCAN", "relaxation_energy_eV": {"HSE06": 1.14, "DD-r²SCAN": 1.33, "HISS": 1.41, "r²SCAN": 0.91}, "phonon_energy_meV": {"HSE06": 31, "DD-r²SCAN": 31, "HISS": 31, "r²SCAN": 28}, "Huang_Rhys_factor": {"HSE06": 31.0, "DD-r²SCAN": 37.0, "HISS": 39.0, "r²SCAN": 26.0}}, {"charge": 1, "net_spin_μB": 0, "structure_in_HSE06": "One Ca lies 0.50 Å from a 4-fold site of Ga, with 5 O at 2.12 to 2.79 Å. A 3-fold site of O is empty, 1.45 Å from the Ca.", "relaxation_energy_eV": {"HSE06": 1.39, "DD-r²SCAN": 1.51, "HISS": 1.57, "r²SCAN": 1.11}, "phonon_energy_meV": {"HSE06": 37, "DD-r²SCAN": 37, "HISS": 37, "r²SCAN": 37}, "Huang_Rhys_factor": {"HSE06": 33.0, "DD-r²SCAN": 36.0, "HISS": 38.0, "r²SCAN": 26.0}}], "electron_capture": {"reaction": "Ca_Ga–v_O(+2) + e⁻ → Ca_Ga–v_O(+1)", "centre": "attractive", "energy_released_eV": {"HSE06": 3.69, "DD-r²SCAN": 4.24, "HISS": 4.27, "r²SCAN": 3.21}, "Marcus's_barrier_eV": {"HSE06": 1.16, "DD-r²SCAN": 1.4, "HISS": 1.3, "r²SCAN": 1.2}, "emitted_light_eV": {"HSE06": 2.3, "DD-r²SCAN": 2.73, "HISS": 2.7, "r²SCAN": 2.1}, "its_width_at_0_K_eV": {"HSE06": 0.59, "DD-r²SCAN": 0.6, "HISS": 0.6, "r²SCAN": 0.58}, "doubts_on_the_cross_section": "An attractive centre often captures much faster through its hydrogen-like states.", "direct_multiphonon_cross_section_at_300_K_cm²": {"HSE06": 2.4e-24, "DD-r²SCAN": "under 1e-24", "HISS": "under 1e-24", "r²SCAN": 6.8e-23}, "in_HSE06": {"coupling_eV_per_u½Å": 0.012, "coupling_taken_at": "Ca_Ga–v_O(+2)", "Sommerfeld_factor_at_300_K": 15.0, "coefficient_at_300_K_cm³_per_s": 5.4e-17, "cross_section_cm²": {"150 K": "under 1e-24", "450 K": 1.1e-22}, "its_activation_energy_near_300_K_eV": 0.22}}, "hole_capture": {"reaction": "Ca_Ga–v_O(+1) + h⁺ → Ca_Ga–v_O(+2)", "centre": "repulsive", "energy_released_eV": {"HSE06": 0.52, "DD-r²SCAN": 1.3, "HISS": 1.12, "r²SCAN": -0.19}, "barrier_rests_on_an_extended_curve_in": "r²SCAN", "barrier_on_the_curves_eV": {"DD-r²SCAN": 0.0, "HISS": 0.02}, "Marcus's_barrier_eV": {"HSE06": 0.11, "DD-r²SCAN": 0.0, "HISS": 0.02, "r²SCAN": 0.35}, "absorbed_light_that_frees_the_carrier_eV": {"HSE06": 1.91, "DD-r²SCAN": 2.81, "HISS": 2.69, "r²SCAN": 0.92}, "doubts_on_the_cross_section": "A point charge overstates the repulsion of so heavy or weakly screened a carrier.", "direct_multiphonon_cross_section_at_300_K_cm²": {"HSE06": 4.2e-21, "DD-r²SCAN": 1.9e-19, "HISS": 9.5e-20, "r²SCAN": "under 1e-24"}, "its_range_among_the_hybrids_in_decades": 1.7, "in_HSE06": {"coupling_eV_per_u½Å": 0.019, "coupling_taken_at": "Ca_Ga–v_O(+2)", "Sommerfeld_factor_at_300_K": 1.4e-05, "coefficient_at_300_K_cm³_per_s": 2.5e-14, "cross_section_cm²": {"150 K": 4.2e-23, "450 K": 4.1e-20}, "its_activation_energy_near_300_K_eV": 0.16}}, "agreement_between_methods": {"the_level_lies": {"in the gap's lower half": "HSE06, DD-r²SCAN and HISS", "outside the gap": "r²SCAN"}, "the_lower_barrier_on_the_curves_is": {"the hole's": "HSE06, DD-r²SCAN, HISS and r²SCAN"}, "the_electron's_capture_is": {"inverted": "HSE06, DD-r²SCAN, HISS and r²SCAN"}, "the_hole's_capture_is": {"not inverted": "HSE06, DD-r²SCAN, HISS and r²SCAN"}, "range_of_λ_among_the_hybrids_as_percent_of_its_mean": 16}, "atoms_in_HSE06": {"orbital_that_takes_the_carrier": "By Löwdin's projections at x = 0.5 and one k-point, which can make like atoms differ, it has 70% on O3 (mostly p) and 10% on O7 (mostly p), and 2% on the half of the atoms that is furthest from the defect.", "bonds_and_near_distances_that_change_most_Å_from_+2_to_+1": ["O4–Ca1 2.577 → 2.785", "O3–Ga4 2.061 → 1.878", "O3–Ca1 2.339 → 2.157", "Ga3–O3 1.906 → 1.799", "Ga4–O9 1.956 → 2.048", "Ga2–Ca1 3.313 → 3.385", "O5–Ca1 2.707 → 2.779"], "shortest_distances_between_a_vacancy's_neighbours_Å": ["Ga–Ca 3.31 → 3.38 (3.30 in the perfect crystal)", "Ga–Ca 3.38 → 3.38 (3.30 in the perfect crystal)", "Ga–Ga 3.47 → 3.48 (3.04 in the perfect crystal)"], "columns": "atom | place at x = 0, in Å from the defect's middle | move to x = 1, in Å | moments at x = 0 and 1, in μB | Bader charges likewise", "nearest_atoms": ["Ca1 | -0.03 -0.04 0.69 | 0.14 0.09 0.07 | 0.01 0.00 | 1.60 1.59", "O1 | -0.96 0.06 2.57 | 0.00 -0.01 0.02 | 0.00 0.00 | -1.35 -1.35", "O2 | 1.48 -1.47 1.31 | 0.02 -0.04 0.02 | 0.00 0.00 | -1.35 -1.35", "Ga1 | 0.46 1.76 -2.13 | 0.02 0.02 0.01 | 0.00 0.00 | 1.98 1.98", "Ga2 | 0.49 -1.70 -2.13 | -0.01 0.01 0.02 | 0.00 0.00 | 1.98 1.98", "O3 | 1.46 1.62 1.41 | 0.04 -0.02 -0.05 | 0.79 0.00 | -0.81 -1.35", "O4 | -2.22 -1.39 0.54 | -0.03 -0.02 0.01 | 0.00 0.00 | -1.36 -1.36", "O5 | -2.25 1.50 0.56 | 0.01 0.00 -0.01 | 0.00 0.00 | -1.36 -1.36", "Ga3 | 0.42 3.19 1.07 | 0.11 -0.09 0.02 | 0.01 0.00 | 1.97 1.96", "O6 | 3.74 0.06 0.54 | 0.03 -0.02 -0.01 | 0.01 0.00 | -1.33 -1.33", "O7 | 0.94 1.58 3.97 | -0.04 0.00 0.20 | 0.10 0.00 | -1.29 -1.34", "O8 | 0.90 -1.49 4.12 | -0.01 0.00 0.01 | 0.00 0.00 | -1.33 -1.33", "Ga4 | 3.49 1.55 1.73 | -0.14 0.01 -0.05 | 0.01 0.00 | 2.05 2.05", "O9 | 5.34 1.57 2.38 | -0.06 0.00 0.00 | 0.00 0.00 | -1.35 -1.34"]}, "curves_in_HSE06": {"columns": "x | Q in u½Å | the cell's energy in eV above its own minimum, of Ca_Ga–v_O(+2) | of Ca_Ga–v_O(+1). Brackets mark a point that the curve leaves out, as one charge's electrons are changing their state there or before it, and a dash one that wasn't obtained.", "points": ["-1.71 | -4.67 | 2.607 | 6.821", "-1.26 | -3.44 | 1.403 | 4.997", "-0.82 | -2.25 | 0.601 | 3.394", "-0.40 | -1.09 | 0.142 | 2.071", "0.00 | 0.00 | 0.000 | 1.094", "0.25 | 0.68 | 0.055 | 0.630", "0.50 | 1.37 | 0.217 | 0.287", "0.75 | 2.05 | 0.475 | 0.074", "1.00 | 2.74 | (0.728) | 0.000", "1.35 | 3.69 | (0.930) | 0.153", "1.68 | 4.60 | – | 0.618", "2.01 | 5.50 | – | 1.421", "2.34 | 6.40 | – | 2.626"]}, "host_crystal": {"primitive_cell_Å": ["0.0000 3.0398 0.0000", "-1.3888 0.0000 5.6410", "6.1283 -1.5199 0.0022"], "supercell_matrix": [[-2, -2, -1], [-4, 1, 0], [1, -1, -2]], "nearest_image_Å": 12.6, "means_over_directions_in_r²SCAN": {"optical_permittivity": 3.78, "static_permittivity": 11.0, "mean_longitudinal_optical_phonon_meV": 80}, "masses_of_one_band_and_valley_in_HSE06": {"electron": {"density_of_states": 0.27, "harmonic_mean": 0.27}, "hole": {"density_of_states": 3.7, "harmonic_mean": 3.6}}}, "notes_on_the_results": {"notes_with_values_in_HSE06_unless_they_name_another_method": ["This Ca_Ga–v_O(+1) lies 0.14 eV above the lowest that was found at that charge, which lies on site 1 of O's 3 kinds (3 Ga at a mean 1.91 Å in the crystal) and site 2 of Ga's 2 kinds (6 O at a mean 2.00 Å in the crystal). The level between the two charges' lowest states, which needs a change of site, is at 0.37 eV from the valence band's edge.", "In r²SCAN the level lies outside the gap, so one of the two charges would give up its carrier to a band."]}, "run_times": ["HSE06 relaxation and search for lower electronic states in our DFT code, 4 runs (169 atoms): 20 to 46 s each on one H100.", "HSE06 in our DFT code: both charges' relaxations, the points of both curves, and the searches for lower electronic states (169 atoms): 195 s on one H100.", "HSE06 relaxation of the perfect supercell, and band edges in the primitive cell, in our DFT code (170 atoms): 19 s on one H200.", "HSE06 electron–phonon couplings with the band edges in our DFT code (169 atoms): 162 s on one H100.", "DD-r²SCAN in our DFT code: both charges' relaxations, the points of both curves, and the searches for lower electronic states (169 atoms): 284 s on one H100.", "DD-r²SCAN relaxation of the perfect supercell, and band edges in the primitive cell, in our DFT code (170 atoms): 17 s on one H200.", "HISS in our DFT code: both charges' relaxations, the points of both curves, and the searches for lower electronic states (169 atoms): 251 s on one H100.", "HISS relaxation of the perfect supercell, and band edges in the primitive cell, in our DFT code (170 atoms): 51 s on one H200.", "r²SCAN in our DFT code: both charges' relaxations, the points of both curves, and the searches for lower electronic states (169 atoms): 922 s on 32 vCPUs (AMD EPYC 9755).", "r²SCAN relaxation of the perfect supercell, and band edges in the primitive cell, in our DFT code (170 atoms): 20 s on 32 vCPUs (AMD EPYC)."]}